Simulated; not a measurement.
{"formula": "SrNiSb", "space_group": "C2/m", "property": "orbital make-up of the electronic states", "method": {"name": "r²SCAN+rVV10, with Löwdin's projections of the states", "program": "our DFT code", "known_error": "In our tests on 61 crystals, our DFT code and VASP agreed within 0.05 eV on a centre and 1 point on a share nine times in ten, but another choice of orbitals often changes a share by 10 to 60% of itself, and typically moves a centre by 0.1 eV, or by 0.3 for an early metal's d and 0.7 for a metal's p."}, "notes": ["Our DFT code projects the states on free atoms' orbitals, made orthogonal by Löwdin's method, and our own script averages over energy, so counts and shares are approximate.", "A shell's centre is the mean energy of the middle 80% of its filled states, over all its element's atoms, and its marks are the means around their 10% and 90% points. Its count includes its share of the bonds, so a formally empty shell has one too.", "Energies are from the Fermi level, and states are counted down to −12 eV, or −17 for Sb 5s and Sb 5p. A shell may have gaps between its marks, so its centre is a mean and needn't be a level. Weight in a distant band can pull a mark far out, and the centre too.", "Densities of states are of both spins, and are converged to about 5%, except beside narrow peaks and in dips. Those at the Fermi level are averaged over about 0.1 eV, so beside a steep edge they take in its tail.", "The rest of the states lies in shells that aren't named, such as most elements' outer s, or in no orbital, as between the atoms. Most metals' empty p shells aren't projected on, so their neighbours' counts and shares take in part of that weight.", "The empty d shell of Sr is projected on for the shares, and not for the counts.", "The d shell of Sr is wide enough to take in part of the neighbours' states, so its weight at the Fermi level can be too high.", "These states are calculated without spin–orbit coupling, which would split Sb 5p."], "caution": "The crystal's structure or ground state is in some doubt; see the notes after the results.", "values": {"filled_shells": {"Ni 3d": {"electrons_per_atom": 9.0, "centre_eV": -1.61, "lower_mark_eV": -3.1, "upper_mark_eV": -0.6}, "Sb 5s": {"electrons_per_atom": 1.7, "centre_eV": -9.66, "lower_mark_eV": -10.4, "upper_mark_eV": -6.3}, "Sb 5p": {"electrons_per_atom": 4.3, "centre_eV": -2.88, "lower_mark_eV": -4.7, "upper_mark_eV": -0.6}}, "states_at_the_fermi_level_per_eV_per_atom": 0.66, "mean_states_per_eV_per_atom_in_ranges_from_the_fermi_level": {"−1.5 to 0 eV": 1.32, "−0.3 to 0 eV": 0.77, "0 to 0.3 eV": 0.39, "0 to 1.5 eV": 0.43}, "shares_at_the_fermi_level_percent": {"Ni 3d": 51, "Sb 5p": 30, "Sr 4d": 14, "Sb 5s": 1, "the rest": 5}, "states_at_the_fermi_level_per_eV_per_atom_of_its_element": {"Sr 4d": 0.28, "Ni 3d": 1.0, "Sb 5s": 0.016, "Sb 5p": 0.58}}, "structure": {"cell": {"a": 12.327, "b": 4.245, "c": 5.876, "beta": 102.18}, "sites": [["Sr", "4i", 0.1118, 0, 0.2986], ["Ni", "4i", 0.215, 0, 0.8895], ["Sb", "4i", 0.3826, 0, 0.2275]], "relaxed_in": "r²SCAN+rVV10", "starting_structure": "a calculated one from the Alexandria database"}, "ground_state": {"method": "r²SCAN+rVV10", "program": "our DFT code", "energy_above_hull_meV_per_atom": 81, "magnetic_order": "none"}, "notes_on_the_results": {"notes": ["Within 1.5 eV of the Fermi level the density of states, per eV and atom and averaged over about 0.1 eV, is highest (2.80) at −1.30 eV. It stays above half of that from −1.88 to −1.07 eV, which reaches beyond those 1.5 eV. Within 1.5 eV of the Fermi level it is lowest (0.21) at +0.75 eV.", "The remaining notes are on the crystal's structure and ground state.", "Another structure of this formula, one built by analogy with a form of SrPtSb, in space group P-6m2, lies 7 meV per atom below the crystal."]}, "run_times": {"this_property": ["Our DFT code, r²SCAN+rVV10 single point with density of states, 2 runs (6 atoms, 486 k-points, 3,072-point k-mesh for the density of states): 35 to 38 s each on 16 vCPUs (AMD EPYC).", "Of these, the runs added for the analysis of the shells (methods run: r²SCAN+rVV10) used 9.3 vCPU-minutes.", "Of these, the runs added for the analysis of the Fermi level (methods run: r²SCAN+rVV10) used 10 vCPU-minutes.", "A calculation may also rest on runs that weren't added for it."]}}